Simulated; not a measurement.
{"formula": "Ba4SiSb4", "space_group": "P4_2/nmc", "property": "effective masses", "method": {"name": "r²SCAN+rVV10 without spin–orbit coupling or phonons, as the bare bands' conductivity masses, averaged over each edge's carriers at 300 K", "program": "The DFT code and BoltzTraP2 26.3.1", "known_error": "In our tests against HSE06 with spin–orbit coupling, r²SCAN's mean masses were 8% off for the electrons of 12 semiconductors and 13% off for the holes of nine, which were mostly too light."}, "notes": ["A carrier's mass is the harmonic mean over directions.", "The distance to the next band is the least at one k-point, among the states within 0.1 eV of the edge.", "Spin–orbit coupling on its heavy atoms can change the masses markedly.", "Spin–orbit coupling splits a degenerate valence top, and can make the holes' density-of-states mass lighter.", "Coordinates of k are in the reciprocal axes of the conventional cell.", "The remaining notes are on the crystal's structure and ground state.", "The ground state's two gaps alone don't show whether spin–orbit coupling has inverted the bands.", "With spin–orbit coupling a gap in r²SCAN+rVV10 is usually too narrow, unless the bands are inverted, so it needn't be nearer the real one than the gap without."], "caution": "The crystal's structure or ground state is in some doubt; see the notes after the results.", "structure": {"origin_choice": 2, "cell": {"a": 9.898, "c": 7.165}, "sites": [["Ba", "8g", 0.25, 0.015, 0.5585], ["Si", "2a", 0.75, 0.25, 0.75], ["Sb", "8g", 0.25, 0.5254, 0.051]], "relaxed_in": "r²SCAN+rVV10", "starting_structure": "a calculated one from the Alexandria database"}, "values": {"electron_mass_mₑ": 0.59, "electron_masses_by_direction_mₑ": {"in the ab plane": 0.47, "along c": 1.2}, "electron_density_of_states_mass_mₑ": 0.91, "effective_density_of_conduction_states_at_300_K_per_cm3": 2.2e+19, "conduction_bottom_at": "near k = (0, 0, 0.2)", "distance_to_the_next_conduction_band_eV": 0.32, "hole_mass_mₑ": 0.7, "hole_masses_by_direction_mₑ": {"in the ab plane": 0.51, "along c": 2.4}, "hole_density_of_states_mass_mₑ": 1.4, "effective_density_of_valence_states_at_300_K_per_cm3": 4.2e+19, "valence_top_at": "Γ", "distance_to_the_next_valence_band_eV": 0.0}, "ground_state": {"method": "r²SCAN+rVV10", "program": "dft", "energy_above_hull_meV_per_atom": 33, "magnetic_order": "none"}, "notes_on_the_results": {"notes": ["Two bands meet at the valence top, to within 5 meV.", "The remaining notes are on the crystal's structure and ground state.", "In r²SCAN+rVV10, a gap as narrow as this crystal's is often half the real one, or less."]}, "run_times": {"this_property": ["r²SCAN+rVV10 single point with band energies, 6 runs (18 atoms, 54 k-points): from 11 s (bands at 15 k-points) to 90 s (bands at 320 k-points) on 16 vCPUs (Intel Xeon), summing to 4.7 min.", "r²SCAN+rVV10 single point with band energies (18 atoms, 54 k-points, bands at 1 k-point): 27 s on 4 vCPUs (Intel Xeon).", "BoltzTraP2, band interpolation and Boltzmann transport (18 atoms, 8 bands, 332 irreducible k-points): 5 s on 4 vCPUs (Intel Xeon).", "Together these used 77 vCPU-minutes."]}}